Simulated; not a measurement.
{"formula": "Nd3Co13B2", "space_group": "P6/mmm", "property": "electric field gradients and quadrupole couplings", "method": {"name": "r²SCAN", "program": "our DFT code", "known_error": "In our tests on 74 crystals, none a known magnet or with a U, 83 quadrupole couplings lay typically 10% from the measured ones, but small ones can be far off, and in four salts with nearly degenerate d orbitals Fe's Mössbauer splittings were mostly 1.6 to 3 times too large."}, "notes": ["The gradients are for atoms at rest. Vzz is the tensor's principal value of largest size. A coupling is the size of eQVzz/h, for the isotope's tabulated quadrupole moment Q (Stone, IAEA, INDC(NDS)-0833, 2021). A site's number counts its element's sites in the structure's order.", "The gradients are those of the magnetic state, whose order, uneven filling of the orbitals or slight distortion can give a site a gradient or an asymmetry that the structure's symmetry forbids. Where it makes a site's atoms differ, the largest is given. An NQR line leaves out the hyperfine field of that order, which would split it.", "In our tests on five metals of lanthanides with 4f in the core, each relaxed in both codes, our DFT code's and VASP's gradients at atoms other than the lanthanide and Pt differed by up to a quarter, and small ones and their asymmetries by more.", "Any hyperfine field from the 4f moments of Nd is left out.", "The remaining notes are on the crystal's structure and ground state.", "Nd is calculated as trivalent, with its 4f electrons held in the core, so their moment and levels are left out. Its PAW file is pslibrary's, regenerated with an added f projector that was set by agreement with VASP.", "r²SCAN puts the magnetic metals Cr, Fe and Co too low in energy beside many of their compounds, so one that has been made can seem unstable, most of all where that element is among its competing phases.", "r²SCAN can give a metal moments that are too large, or that the real one lacks, and can choose the wrong order."], "caution": "Some of these results are doubtful; see the notes after them.", "structure": {"cell": {"a": 5.101, "c": 10.603}, "sites": [["Nd", "1a", 0, 0, 0], ["Nd", "2e", 0, 0, 0.3215], ["Co", "3g", 0.5, 0, 0.5], ["Co", "4h", "1/3", "2/3", 0.3219], ["Co", "6i", 0.5, 0, 0.1364], ["B", "2c", "1/3", "2/3", 0]], "relaxed_in": "r²SCAN", "starting_structure": "a measured one from the Crystallography Open Database"}, "values": {"sites": {"Nd1": {"Vzz_1e21_V_per_m2": null}, "Nd2": {"Vzz_1e21_V_per_m2": null}, "Co1": {"Vzz_1e21_V_per_m2": 2.83, "asymmetry": 0.65, "isotope": "59Co", "quadrupole_coupling_size_MHz": 28.7, "highest_NQR_line_MHz": 5.87}, "Co2": {"Vzz_1e21_V_per_m2": -4.9, "asymmetry": 0.0, "isotope": "59Co", "quadrupole_coupling_size_MHz": 49.7, "highest_NQR_line_MHz": 10.7}, "Co3": {"Vzz_1e21_V_per_m2": -1.49, "asymmetry": 0.28, "isotope": "59Co", "quadrupole_coupling_size_MHz": 15.1, "highest_NQR_line_MHz": 3.22}, "B": {"Vzz_1e21_V_per_m2": -0.4, "asymmetry": 0.0, "Vzz_axis": "along c", "isotope": "11B", "quadrupole_coupling_size_MHz": 0.391, "highest_NQR_line_MHz": 0.195}}}, "ground_state": {"method": "r²SCAN", "program": "our DFT code", "energy_above_hull_meV_per_atom": 66, "magnetic_order_without_4f_moments": "ferromagnetic", "kind_of_order_is_decided_in_this_method": false}, "notes_on_the_results": {"notes": ["In 10²¹ V/m², Vzz comes out as +20.8 (asymmetry 0.00) at Nd1 and +11.6 (asymmetry 0.00) at Nd2. That isn't given as a value, since the 4f electrons are frozen as a round shell, which leaves out their own gradient.", "By Löwdin's projections, B's p orbital along the axis of Vzz holds 1.01 electrons, and the two across it 0.90 each on average. These counts move charge from anions to cations, so they compare only between sites with like neighbours, and to about 0.03 electron. In our tests an imbalance of under 0.2 electron followed the gradient poorly.", "At Co1, Co2 and Co3, a coarser mesh of k-points may change the gradient by up to a quarter, or by 0.04 × 10²¹ V/m² where it is small.", "The remaining notes are on the crystal's structure and ground state.", "The magnetic order is undecided, since the lowest states are too close to rank with confidence."]}, "run_times": {"this_property": ["Our DFT code, r²SCAN single point with electric field gradients, 2 runs (18 atoms, spin-polarised): 74 s (500 k-points) and 2.2 min (1,014 k-points) on 16 vCPUs (AMD EPYC).", "Our DFT code, r²SCAN single point (18 atoms, 600 k-points, spin-polarised): 61 s on 16 vCPUs (AMD EPYC).", "Together these used 71 vCPU-minutes."]}}